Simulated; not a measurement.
{"formula": "AgTaWO6", "space_group": "R3", "property": "relaxed structure and formation energy", "method": {"name": "r²SCAN", "program": "dft", "known_error": "On oxides and halides in our tests, it missed measured formation enthalpies by 0.07 eV per atom and volumes by 1% on average. Its competing phases and elements may have used any of our builds. Put on one zero, their energies agreed within 0.13 meV per atom in nine of ten, but about one magnetic run in fifty ended in another state."}, "notes": ["A learned potential took the relaxation's first steps, and DFT finished it. No distortion of lower symmetry was looked for, except any that an order of spins or orbitals brings, so the crystal may be unstable against one.", "The values with spin–orbit coupling rest on a further run, with no atom moved. All the others leave it out.", "The hull is built from a list of measured and predicted phases of these elements, in the same method. Most of those were relaxed by a learned potential and then loosely by DFT, which in a few left the potential's cell as it was.", "In our tests the cohesive energies of 22 transition metals missed by 0.4 eV per atom on average, and a compound carries its elements' errors in proportion.", "A label such as O1 counts that element's sites, in the structure's order.", "The formation energy is relative to fcc Ag, bcc Ta, bcc W and O₂ molecules.", "Our list of phases has no other structure of this formula, so none was compared.", "r²SCAN puts Cu's and Ag's filled d levels too high, so such a compound's gap is typically 0.8 to 1.5 eV too narrow, and can close.", "With spin–orbit coupling a gap in r²SCAN is usually too narrow, so it needn't be nearer the real one than the gap without."], "values": {"formation_energy_eV_per_atom": -2.248, "energy_above_hull_meV_per_atom": 26, "cohesive_energy_eV_per_atom": 6.23, "band_gap_eV": 2.13, "gap_is_direct": false, "least_direct_gap_eV": 2.17, "density_g_per_cm3": 8.14, "volume_Å3_per_atom": 12.89, "magnetic_order": "none", "formation_energy_with_spin_orbit_eV_per_atom": -2.239, "band_gap_with_spin_orbit_eV": 1.95, "least_direct_gap_with_spin_orbit_eV": 2.1, "dimensions_of_bonding": 3, "is_polar": true, "nearest_neighbours_Å": {"W–O": 1.83, "Ta–O": 1.9, "Ag–O": 2.44}, "neighbours": {"Ag": "9 O (3 at 2.44, 3 at 2.69 and 3 at 2.84 Å) [3 more O at 3.01 Å]", "Ta": "6 O (3 at 1.90 and 3 at 2.09 Å) [TaO₆ octahedron, angles 83 to 96°]", "W": "6 O (3 at 1.83 and 3 at 2.02 Å) [WO₆ octahedron, uneven bonds, angles 84 to 96°]", "O1": "1 W at 1.83 Å, 1 Ta at 2.09 Å (W–O–Ta 164°) and 2 Ag at 2.69 and 2.84 Å", "O2": "1 Ta at 1.90 Å, 1 W at 2.02 Å (Ta–O–W 161°) and 1 Ag at 2.44 Å"}, "shortest_distances_of_other_pairs_Å": {"Ag–Ta": 3.31, "Ag–W": 3.31, "Ta–W": 3.86}, "lowest_mixture_of_other_formulas": [{"formula": "Ag2Ta4O11", "space_group": "R-3c", "share_of_atoms": 0.472, "formation_energy_eV_per_atom": -2.598, "structure_is_from": "the Materials Project"}, {"formula": "Ag2W2O7", "space_group": "P-1", "share_of_atoms": 0.306, "formation_energy_eV_per_atom": -1.746, "structure_is_from": "the Materials Project"}, {"formula": "WO3", "space_group": "Pbcn", "share_of_atoms": 0.222, "formation_energy_eV_per_atom": -2.313, "structure_is_from": "the Materials Project"}], "energy_above_that_mixture_meV_per_atom": 26}, "structure": {"cell": {"a": 5.444, "c": 13.562}, "sites": [["Ag", "3a", 0, 0, 0], ["Ta", "3a", 0, 0, 0.2574], ["W", "3a", 0, 0, 0.7561], ["O", "9b", 0.0035, 0.462, 0.4923], ["O", "9b", 0.1174, 0.777, 0.329]], "relaxed_in": "r²SCAN", "before_relaxation": {"source": "a calculated one, made by putting other elements into a structure from the Materials Project or the Crystallography Open Database and relaxing it with the learned potential PET-OMat", "space_group": "R3", "cell": {"a": 5.495, "c": 13.664}, "sites": [["Ag", "3a", 0, 0, 0], ["Ta", "3a", 0, 0, 0.2511], ["W", "3a", 0, 0, 0.7513], ["O", "9b", 0.0035, 0.4612, 0.4982], ["O", "9b", 0.1164, 0.7785, 0.3339]]}}, "notes_on_the_results": {"notes": ["Through its 9 O, Ag shares faces with 1 Ta and 1 W, edges with 3 Ta and 3 W, and corners with 6 Ag. Through its 6 O, Ta shares a face with 1 Ag, edges with 3 Ag, and corners with 6 W. Through its 6 O, W shares a face with 1 Ag, edges with 3 Ag, and corners with 6 Ta.", "No moments survive from a start with parallel spins.", "The band gap is indirect, from a point near k = (0.52, −0.01, 0.13) to Γ. The least direct gap lies at the zone-boundary point k = (0, 0.5, 1). Here k is in the reciprocal axes of the conventional cell."]}, "run_times": {"relaxation_and_ground_state": ["r²SCAN single point, 3 runs (9 atoms): from 4 s (4×4×4 k-mesh) to 14 s (7×7×7 k-mesh) on 4 vCPUs, summing to 32 s.", "r²SCAN relaxation (9 atoms, 98 k-points, 7 steps): 12 s on 4 vCPUs (AMD EPYC).", "r²SCAN single point with band energies, 2 runs (9 atoms, 98 k-points): 9 s (bands at 89 k-points) and 11 s (bands at 41 k-points) on 4 vCPUs.", "r²SCAN+SOC single point with band energies, 2 runs (9 atoms, 4×4×4 k-mesh): 7 s (with a search for the band edges over many further k-points) and 44 s (bands at 9 k-points) on 4 vCPUs (AMD EPYC).", "Together these used 7.7 vCPU-minutes."]}}